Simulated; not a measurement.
{"what": "The least recoil energy that knocks Al₂Cl₆ off a surface, as in sputtering and in the ion step of plasma atomic layer etching", "surface": "bare Al(111), then modified (added Cl: 12 in the cell, or 14.5 per nm²)", "kick": "It's given to the group Al₂Cl₆, led by its Al, along the outward normal. All its atoms get the same velocity, whereas a real collision usually hits one. Of a recoil of the Al alone, only 10% would be the motion of the group as a whole, so its threshold could be quite different.", "series": "Other records change the material, its ending, the modifier, its coverage, the kicked atoms or the angle.", "method": "Born–Oppenheimer molecular dynamics in plane-wave PAW DFT, with r²SCAN in VASP, a cutoff of 400 eV and no dipole correction. It has a shifted 2×2 mesh, Gaussian smearing of 0.2 eV, whose free energy it follows, and the PAW files Al and Cl.", "search": "The kicked atoms are given one common velocity, and the rest start still, at 0 K. Velocity Verlet moves them on VASP's forces, with no thermostat and a time step that keeps each move under about 0.1 Å. As bonds stretch, the electrons are solved again from spin-polarised starts, and a lower state is taken. A trial near the threshold then goes back to about where that state became the lower. The energy that it still gains is added to the outward motion of the kicked atoms and their ligands. A trial ends once the leading atom has turned back, or has come clear, with whatever it carries, by 2.5 Å more than the covalent radii's sum and at least 4 Å, or by 0.8 Å less once it's over the whole slab and pulled by under 0.2 eV/Å. One that does neither in 1.6 ps or 700 steps, or that nears the slab's next image, counts as not leaving. One that is clear counts as leaving if it has energy to spare. That is its kinetic energy along the normal, less the binding that remains and the numerical drift of the total energy, of which a hot molecule, or one with atoms that weren't kicked, is charged only its rise's share. The binding comes from the slab and the fragment calculated apart, each neutral and as it stands. Kicks are tried until one that takes it off and one that doesn't lie within 6%. That assumes that a stronger kick never does less, which can fail where the atom runs into others or can take them with it. Where that seemed likely, a weaker kick was tried too.", "limits": "This is one site and one direction, and counts only the first flight. What leaves is taken to be neutral, and the electrons stay in their lowest state that was found. Their total spin is free to change, which a real flight may be too quick for, and would then cost more. There are no vibrations, which would spread the threshold, and no spin–orbit coupling, which would lower it for a heavy open-shell atom. It isn't the ion energy at which sputtering begins, since an ion passes on only part of its energy, and that has to be turned outwards.", "check_against_measurements": "Three thresholds in r²SCAN were checked against electron-beam damage. A threshold's largest part is the energy to free an atom, which was checked by 24 elements' cohesive energies, without zero-point or spin–orbit terms. In r²SCAN those are a mean of 0.36 eV (6%) off, and the differences between elements 0.51 eV (25%), of which 94% have the right sign. The three thresholds meet the marks that were set beforehand, but those differences miss theirs, of 20%, so a comparison between elemental solids is rough. Al's own cohesive energy is 3.61 eV, 6.5% over the measured one (Kittel, 2005). Its bonds to other elements weren't checked.", "slab": "Al₆₀Cl₁₂, over 83 Å². The slab was cut from the bulk crystal, with 5 atomic layers. The lowest 2 are held at the bulk's places. The modified layer is the lowest, in r²SCAN+rVV10 in our DFT code, of those that learned potentials proposed after 18,226 trial structures. A plasma leaves a layer that is less ordered, and often thicker. Its lattice is r²SCAN+rVV10's, from our DFT code. Its free atoms were relaxed in r²SCAN in VASP, to a largest force of 0.03 eV/Å.", "threshold_in_r²SCAN": {"eV": 4.53, "between_eV": [4.301, 4.544], "found": "where the spare energy vanishes, by interpolation", "the_Al_leaves_just_above_it_as": "Al₂Cl₇"}, "doubts": ["Some of these results are doubtful; see the notes after them."], "the_kicked_atoms": {"about": "In r²SCAN, before the kick. Bonds are judged by distance, up to 1.25 times the covalent radii's sum, but none is counted between a compound's cations, and only one for an H on a non-metal. Bader's charges scatter by about 0.1 e between like atoms.", "kicked_mass_Da": 266.7, "depth_of_the_Al_under_the_highest_atom_Å": 1.21, "bonds_to_the_rest_Å": {"Al–Cl": [2.21]}, "bonds_within_the_group_Å": {"Al–Cl": [2.08, 2.08, 2.09, 2.11, 2.16, 2.25, 2.27]}, "Bader_charges_e": {"the_kicked_Al": 2.37, "the_whole_group": -0.07, "mean_of_the_atoms_that_hold_it": {"Cl": -0.87}}}, "frozen_removal_energy": {"about": "The energy to take the kicked atoms far away with every atom frozen, theirs and the slab's, as single points on the r²SCAN structure. The slab and the free atoms are each neutral, and each the lowest that a few starting spins led to. The other methods start from r²SCAN's electronic states, and only rVV10 has long-range dispersion. Nothing relaxes, so it's more than a desorption energy.", "eV": {"r²SCAN": 2.62, "r²SCAN+rVV10": 3.35, "PBEsol": 2.48, "RPBE": 1.28}, "the_methods": "agree that it costs energy", "spread_eV": 2.06, "spread_%_of_r²SCAN's": 78.9, "moments_in_r²SCAN_μB": {"free Al₂Cl₆": 0, "the slab that is left": 0.0}}, "trials_in_r²SCAN": [{"kick_eV": 3.961, "outcome": "Al₂Cl₇ comes clear, but would fall back", "after_fs": 425, "steps_calculated": 111, "highest_rise_of_the_group's_centre_Å": 4.64, "kinetic_energy_along_the_normal_eV": 1.05, "binding_that_remains_eV": 1.57, "spare_eV": -0.45, "drift_of_the_total_energy_%_of_the_kick": -3.7}, {"kick_eV": 4.301, "outcome": "Al₂Cl₇ comes clear, but would fall back", "after_fs": 405, "steps_calculated": 106, "highest_rise_of_the_group's_centre_Å": 4.72, "kinetic_energy_along_the_normal_eV": 1.29, "binding_that_remains_eV": 1.54, "spare_eV": -0.18, "drift_of_the_total_energy_%_of_the_kick": -3.5}, {"kick_eV": 4.544, "outcome": "Al₂Cl₇ leaves", "after_fs": 378, "steps_calculated": 99, "highest_rise_of_the_group's_centre_Å": 4.62, "kinetic_energy_along_the_normal_eV": 1.49, "binding_that_remains_eV": 1.54, "spare_eV": 0.01, "drift_of_the_total_energy_%_of_the_kick": -2.7}], "the_slowest_flight_that_left": {"about": "In r²SCAN, after the kick of 4.544 eV. The rise, the kinetic energy and the pull are along the normal, for the centre of mass of the kicked atoms with any ligands that hung on them, less any that have broken away. Their moment is that within the PAW spheres, which hold only part of it.", "columns": ["fs", "rise_Å", "kinetic_energy_eV", "the_cell's_potential_energy_eV", "pull_back_eV_per_Å", "moment_μB"], "rows": [[31.23, 0.55, 3.83, 0.51, 1.82, 0.0], [62.4, 1.03, 2.9, 0.95, 2.01, 0.0], [101.36, 1.55, 2.06, 1.18, 0.07, 0.0], [140.32, 2.04, 2.25, 1.49, 1.03, 0.0], [179.27, 2.51, 1.81, 1.88, -0.21, 0.0], [222.13, 3.01, 1.87, 1.87, 0.74, 0.0], [268.88, 3.54, 1.63, 2.05, 0.97, 0.0], [315.63, 4.01, 1.39, 2.31, -0.59, 0.0], [366.27, 4.51, 1.24, 2.28, -0.77, 0.0]], "hardest_pull_eV_per_Å": 2.03, "at_a_rise_of_Å": 1.25, "as_Al₂Cl₇_comes_clear": {"angle_from_the_normal_deg": 2, "kinetic_energy_of_its_sideways_motion_eV": 0.0, "kinetic_energy_of_its_rotation_and_vibration_eV": 0.3, "kinetic_energy_of_the_slab_eV": 0.18, "largest_move_of_an_atom_of_the_slab_Å": 0.67}}, "tests_of_the_method": {"The frozen removal energy in r²SCAN on a shifted 4×4 mesh": {"eV": 2.65, "difference_eV": 0.03, "difference_%": 1.2}}, "structure": {"about": "In Å, with atoms counted from 0.", "cell": [[9.77, 0.0, 0.0], [-4.885, 8.461, 0.0], [0.0, 0.0, 28.9]], "symbols": ["Al", "Al", "Al", "Al", "Al", "Al", "Al", "Al", "Al", "Al", "Al", "Al", "Al", "Al", "Al", "Al", "Al", "Al", "Al", "Al", "Al", "Al", "Al", "Al", "Al", "Al", "Al", "Al", "Al", "Al", "Al", "Al", "Al", "Al", "Al", "Al", "Al", "Al", "Al", "Al", "Al", "Al", "Al", "Al", "Al", "Al", "Al", "Al", "Al", "Al", "Al", "Al", "Al", "Al", "Al", "Al", "Al", "Al", "Al", "Cl", "Cl", "Cl", "Cl", "Al", "Cl", "Cl", "Cl", "Cl", "Cl", "Cl", "Cl", "Cl"], "positions": [[-1.628, 2.82, 2.0], [-1.628, 5.64, 2.0], [-4.071, 7.051, 2.0], [0.814, 1.41, 2.0], [0.814, 4.23, 2.0], [3.256, 0.0, 2.0], [3.256, 2.82, 2.0], [3.256, 5.64, 2.0], [0.814, 7.051, 2.0], [5.699, 1.41, 2.0], [5.699, 4.23, 2.0], [8.141, 0.0, 2.0], [-0.814, 1.41, 4.303], [-0.814, 4.23, 4.303], [-3.256, 5.64, 4.303], [1.628, 0.0, 4.303], [1.628, 2.82, 4.303], [-0.814, 7.051, 4.303], [4.071, 1.41, 4.303], [4.071, 4.23, 4.303], [1.628, 5.64, 4.303], [6.513, 0.0, 4.303], [6.513, 2.82, 4.303], [4.071, 7.051, 4.303], [-0.028, -0.007, 6.624], [0.004, 2.817, 6.677], [-2.435, 4.213, 6.667], [-2.428, 7.019, 6.627], [2.44, 1.413, 6.673], [0.008, 5.627, 6.694], [4.879, -0.025, 6.683], [4.867, 2.793, 6.647], [2.439, 4.219, 6.684], [2.449, 7.026, 6.715], [7.324, 1.375, 6.629], [4.847, 5.614, 6.653], [-4.064, 7.064, 8.904], [0.784, 1.398, 8.993], [-1.65, 2.788, 8.984], [-1.575, 5.645, 9.01], [3.264, 0.038, 8.942], [0.873, 4.252, 9.145], [0.826, 7.065, 9.125], [5.712, 1.394, 8.981], [3.244, 2.843, 9.106], [3.253, 5.65, 9.157], [8.098, -0.011, 9.082], [5.66, 4.21, 8.978], [-5.637, 7.075, 11.267], [-0.839, 1.392, 11.444], [-0.786, 4.151, 11.336], [-3.276, 5.643, 11.118], [-3.263, 8.4, 11.443], [1.884, 3.431, 15.906], [-0.876, 7.11, 11.268], [4.136, 1.351, 11.297], [1.599, 2.66, 11.36], [5.609, 2.591, 15.663], [6.473, 2.895, 11.331], [6.084, 3.961, 14.056], [4.873, 0.786, 14.849], [2.322, 3.252, 13.742], [-0.181, 5.742, 12.974], [4.44, 7.976, 14.777], [3.888, 7.389, 16.679], [6.489, 7.791, 14.162], [7.095, 2.473, 17.119], [1.176, 1.657, 16.756], [0.819, 5.178, 16.287], [3.738, 9.893, 14.017], [3.951, 3.709, 16.747], [3.303, 6.603, 13.386]], "held_atoms": [0, 1, 2, 3, 4, 5, 6, 7, 8, 9, 10, 11, 12, 13, 14, 15, 16, 17, 18, 19, 20, 21, 22, 23], "kicked_atoms": [53, 57, 59, 60, 66, 70, 67, 68], "direction_of_the_kick": [0, 0, 1], "moves_of_over_0.2_Å_by_the_end_of_the_trial_at_4.544_eV": {"Al 52": [0.04, 0.05, 0.54], "Al 53": [-0.11, -0.17, 3.93], "Al 57": [0.0, 0.04, 5.06], "Cl 59": [0.72, -0.4, 5.11], "Cl 60": [0.37, -0.25, 5.43], "Cl 61": [0.09, 0.11, 4.18], "Cl 62": [0.23, -0.04, -0.14], "Al 63": [-0.17, 0.0, 0.17], "Cl 64": [0.05, 0.03, 0.21], "Cl 65": [-0.1, 0.58, 0.32], "Cl 66": [-0.83, 0.51, 5.64], "Cl 67": [-0.14, -0.31, 3.72], "Cl 68": [-0.44, -0.32, 3.88], "Cl 69": [-0.55, -0.25, 0.08], "Cl 70": [-0.24, 0.24, 4.14], "Cl 71": [0.4, -0.33, 0.17]}}, "notes_on_the_results": {"doubts": ["At 4.301 eV much binding remained where the trajectory stopped, 1.54 eV (36% of the kick). That usually means that the fragment still shares charge with the slab, which r²SCAN exaggerates. Any further loss to the slab is neglected.", "At 4.544 eV much binding remained where the trajectory stopped, 1.54 eV (34% of the kick). That usually means that the fragment still shares charge with the slab, which r²SCAN exaggerates. Any further loss to the slab is neglected."]}, "run_times": ["r²SCAN relaxation in VASP (72 atoms): 2,020 s on 32 vCPUs (AMD EPYC).", "single point in VASP (r²SCAN), 7 runs (63 to 72 atoms): 135 to 774 s each on 32 vCPUs (AMD EPYC, Intel Xeon).", "single points of a free atom or molecule in VASP, in several spin states (r²SCAN), 4 runs (8 to 9 atoms): 190 to 355 s each on 16 vCPUs (AMD EPYC, Intel Xeon).", "a leg of a r²SCAN trajectory in VASP, 3 runs (72 atoms): 3,644 to 4,797 s each on 32 vCPUs (AMD EPYC, Intel Xeon).", "single points in VASP (r²SCAN, r²SCAN+rVV10, PBEsol, RPBE), 2 runs (64 to 72 atoms): 296 to 346 s each on 32 vCPUs (AMD EPYC).", "single points of a free atom or molecule in VASP, in several spin states (r²SCAN, r²SCAN+rVV10, PBEsol, RPBE) (8 atoms): 224 s on 16 vCPUs (Intel Xeon).", "r²SCAN single point in VASP, with Bader's charges by critic2 (72 atoms): 189 s on 32 vCPUs (Intel Xeon)."]}